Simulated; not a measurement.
{"formula": "CsHgVBr6", "space_group": "C2", "property": "magnetic ground state among collinear orders", "method": {"name": "r²SCAN+U+rVV10 (U = 1 eV on V)", "program": "dft", "known_error": "On oxides and halides with a U in our tests, it told rightly whether a magnet has a net moment or is an antiferromagnet in 158 of 184, missed measured ordered moments by 0.3 μB on average, and gave an order to 10 of 11 that really have none. Its competing phases and elements may have used any of our builds. Put on one zero, their energies agreed within 0.13 meV per atom in nine of ten, but about one magnetic run in fifty ended in another state."}, "notes": ["The moments are spins alone, and a site's is that within a sphere whose radius is about 0.4 of its atom's shortest bond.", "The values with spin–orbit coupling rest on a further run, with no atom moved and the spins started along c. All the others leave it out.", "In our tests on five chlorides and bromides, the gap in r²SCAN with a U was up to 1.5 eV too narrow.", "With a U, an order of the d orbitals can distort a crystal far more than it really does."], "caution": "Some of these results are doubtful; see the notes after them.", "structure": {"cell": {"a": 7.054, "b": 11.933, "c": 7.924, "beta": 91.45}, "sites": [["Cs", "2a", 0, 0, 0], ["Hg", "2b", 0, 0.3262, 0.5], ["V", "2b", 0, 0.6664, 0.5], ["Br", "4c", 0.1231, 0.5082, 0.6948], ["Br", "4c", 0.1626, 0.8045, 0.6943], ["Br", "4c", 0.2056, 0.1722, 0.6876]], "relaxed_in": "r²SCAN+U+rVV10 (U = 1 eV on V)", "starting_structure": "a calculated one from the Alexandria database"}, "values": {"magnetic_order": "antiferromagnetic", "kind_of_order_is_decided_in_this_method": true, "net_moment_μB_per_formula_unit": 0.0, "site_moments_μB": {"V": [1.84, -1.84]}, "with_spin_orbit": {"sizes_of_spin_moments_μB": {"V": 1.84}}, "without_it_on_the_same_k_points": {"sizes_of_spin_moments_μB": {"V": 1.84}}, "list_of_orders": [{"order": "the ground state's order (spins opposed in half of the V–V pairs at 6.93 Å and all at 7.92 Å)", "energy_meV_per_magnetic_atom": -1.3}, {"order": "spins opposed in half of the V–V pairs at 6.93 Å and none at 7.92 Å", "energy_meV_per_magnetic_atom": -1.3}, {"order": "spins opposed in all of the V–V pairs at 6.93 Å and all at 7.92 Å", "energy_meV_per_magnetic_atom": -0.8}, {"order": "spins opposed in all of the V–V pairs at 6.93 Å and none at 7.92 Å", "energy_meV_per_magnetic_atom": -0.7}, {"order": "parallel spins", "energy_meV_per_magnetic_atom": 0}]}, "ground_state": {"method": "r²SCAN+U+rVV10", "program": "dft", "energy_above_hull_meV_per_atom": 75}, "notes_on_the_results": {"notes": ["By their coarse meshes of k-points, the list's energies can be several meV off.", "The crystal's relaxation began in space group P312 with 9 atoms in the primitive cell, and didn't keep that symmetry.", "Spins are opposed in half of the V–V pairs at 6.93 Å and in all at 7.05 Å. The spins form alternating (1 1 −1) layers, 4.9 Å apart. With its spins parallel, the net moment is 2.00 μB per formula unit, which counts the spin outside the spheres too.", "This is the lowest state found from seven collinear starts. The list's distances and energies, per V, are from rougher runs with fewer k-points, on the structure relaxed from parallel spins. With the full k-points, and relaxed only where that promised a gain, this state lies 1.2 meV per V below parallel spins. Relaxing this order promised next to no gain, so its structure is the one to which the parallel start relaxed. The list leaves out further states, from 0.0 up.", "The electrons with a U may settle in several states, and this is the lowest that a search found in this cell. The orbitals with a U have less symmetry than the starting structure, and the atoms were free to follow. A run that starts from free atoms' orbitals, with high parallel spins, ends instead in a metal. That lies 38 meV per atom above the lowest state that a search of the orbitals finds, with both on a starting guess that a learned potential had relaxed and DFT hadn't."]}}